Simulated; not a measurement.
{"formula": "Ba2Mg3AuSn4", "space_group": "P-4m2", "property": "relaxed structure and formation energy", "method": {"name": "r²SCAN", "program": "dft", "known_error": "On alloys and other crystals with few anions or none in our tests, it missed measured formation enthalpies by 0.05 eV per atom and volumes by 1.5% on average. Its competing phases and elements may have used any of our builds. Put on one zero, their energies agreed within 0.13 meV per atom in nine of ten, but about one magnetic run in fifty ended in another state."}, "notes": ["A learned potential took the relaxation's first steps, and DFT finished it. No distortion of lower symmetry was looked for, except any that an order of spins or orbitals brings, so the crystal may be unstable against one.", "The values with spin–orbit coupling rest on a further run, with no atom moved. All the others leave it out.", "The hull is built from a list of measured and predicted phases of these elements, in the same method. Most of those were relaxed by a learned potential and then loosely by DFT, which in a few left the potential's cell as it was.", "In our tests the cohesive energies of 22 transition metals missed by 0.4 eV per atom on average, and a compound carries its elements' errors in proportion.", "The states at the Fermi level are averaged over about 0.1 eV.", "A label such as Mg1 counts that element's sites, in the structure's order.", "The formation energy is relative to bcc Ba, hcp Mg, fcc Au and grey Sn.", "Our list of phases has no other structure of this formula, so none was compared.", "r²SCAN puts grey tin, the reference for Sn, about 0.1 eV per atom too far below white tin, the metal (against the real difference in Mehl et al., arXiv:2010.07168). So a metal's formation energy can be about 0.1 eV too high for each Sn atom, as our fit to measured intermetallics also finds, with a wide scatter. That changes its energy above the hull only where elemental Sn is a competing phase."], "values": {"formation_energy_eV_per_atom": -0.536, "energy_above_hull_meV_per_atom": 84, "cohesive_energy_eV_per_atom": 3.1, "band_gap_eV": 0.0, "states_at_fermi_level_per_eV_per_atom": 0.32, "unenhanced_sommerfeld_coefficient_mJ_per_K2_per_mol_of_atoms": 0.74, "density_g_per_cm3": 5.99, "volume_Å3_per_atom": 28.28, "magnetic_order": "none", "formation_energy_with_spin_orbit_eV_per_atom": -0.539, "band_gap_with_spin_orbit_eV": 0.0, "states_at_fermi_level_with_spin_orbit_per_eV_per_atom": 0.31, "dimensions_of_bonding": 3, "is_polar": false, "nearest_neighbours_Å": {"Mg–Sn": 2.83, "Au–Sn": 2.87, "Ba–Sn": 3.68}, "neighbours": {"Ba": "8 Sn (4 at 3.68 and 4 at 3.95 Å), 6 Mg (4 at 3.73 and 2 at 3.78 Å) and 2 Au at 3.78 Å [1 more Sn at 4.45 Å]", "Mg1": "4 Sn at 2.87 Å, 4 Au at 3.43 Å and 4 Ba at 3.78 Å", "Mg2": "5 Sn (1 at 2.83 and 4 at 2.93 Å) and 4 Ba at 3.73 Å", "Au": "4 Sn at 2.87 Å, 4 Mg at 3.43 Å and 4 Ba at 3.78 Å", "Sn1 and Sn2": "4 Mg at 2.93 Å, 4 Sn at 3.43 Å and 4 Ba at 3.95 Å [distorted cuboctahedron]", "Sn3": "3 Mg (1 at 2.83 and 2 at 2.87 Å), 2 Au at 2.87 Å and 4 Ba at 3.68 Å"}, "lowest_mixture_of_other_formulas": [{"formula": "BaMg2Sn2", "space_group": "P4/nmm", "share_of_atoms": 0.5, "formation_energy_eV_per_atom": -0.578, "structure_is_from": "the Materials Project"}, {"formula": "BaSn2", "space_group": "P-3m1", "share_of_atoms": 0.3, "formation_energy_eV_per_atom": -0.696, "structure_is_from": "the Materials Project"}, {"formula": "MgAu", "space_group": "Pm-3m", "share_of_atoms": 0.2, "formation_energy_eV_per_atom": -0.61, "structure_is_from": "the Materials Project"}], "energy_above_that_mixture_meV_per_atom": 84}, "structure": {"cell": {"a": 4.845, "c": 12.045}, "sites": [["Ba", "2g", 0, 0.5, 0.2407], ["Mg", "1a", 0, 0, 0], ["Mg", "2g", 0, 0.5, 0.637], ["Au", "1b", 0.5, 0.5, 0], ["Sn", "1c", 0.5, 0.5, 0.5], ["Sn", "1d", 0, 0, 0.5], ["Sn", "2g", 0, 0.5, 0.8717]], "relaxed_in": "r²SCAN", "before_relaxation": {"source": "a calculated one from the Alexandria database", "space_group": "P-4m2", "cell": {"a": 4.899, "c": 12.005}, "sites": [["Ba", "2g", 0, 0.5, 0.2396], ["Mg", "1a", 0, 0, 0], ["Mg", "2g", 0, 0.5, 0.637], ["Au", "1b", 0.5, 0.5, 0], ["Sn", "1c", 0.5, 0.5, 0.5], ["Sn", "1d", 0, 0, 0.5], ["Sn", "2g", 0, 0.5, 0.8726]]}}, "notes_on_the_results": {"notes": ["No moments survive from a start with parallel spins."]}, "run_times": {"relaxation_and_ground_state": ["The learned potential PET-MAD, first guess at the structure, which DFT may not use (10 atoms): 16 s on 4 vCPUs (AMD EPYC).", "r²SCAN single point, 4 runs (10 atoms): from 11 s (100 k-points, light settings) to 28 s (294 k-points) on 4 vCPUs (AMD EPYC), summing to 81 s.", "r²SCAN relaxation, 2 runs (10 atoms): 12 s (128 k-points, 4 steps) and 21 s (294 k-points, 6 steps) on 16 vCPUs (AMD EPYC).", "r²SCAN single point with band energies (10 atoms, 192 k-points, bands at 102 k-points): 18 s on 16 vCPUs (AMD EPYC).", "r²SCAN single point with density of states (10 atoms, 72 k-points, 576-point k-mesh for the density of states): 36 s on 4 vCPUs (AMD EPYC).", "r²SCAN+SOC single point with density of states (10 atoms, 72 k-points, 576-point k-mesh for the density of states): 32 s on 16 vCPUs (AMD EPYC).", "Together these used 31 vCPU-minutes."]}}